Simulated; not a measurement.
{"material": "amorphous SiO₂/largely crystalline HfO₂ with an oxide layer of 50% Li and 50% P", "family": "dipole layers between amorphous silica and largely crystalline hafnia", "design": {"dopant": "Li", "codopant": "P", "share": 50}, "added_cations_1e14_per_cm2": {"Li": 3.63, "P": 3.63}, "method": "Learned potentials made this structure. NEP89 quenched the two films, and PET-MAD relaxed them, and then, with every mass set to 25 u, melted the middle of the stack at 5000 K, held it at 3200 K for 4.5 ps, cooled it to 1400 K in 9 ps and then to 100 K, and relaxed it. r²SCAN at 500 eV (PAW, Γ point, dipole correction) then relaxed it for up to 12 steps, towards 0.12 eV/Å. Atoms tagged 0 stayed where the potentials put them, and those tagged 2 moved as one body. The undoped stacks' and crystalline oxides' values were calculated beforehand in the DFT code, with the same PAW files. A threshold shift is the vacuum step of a blank, which is the same stack with a layer of HfO₂, less this stack's. In trials with P alone, no chain of bonds joined the silica to the hafnia in 3 of 16 cells. The shift of such a cell is that of two separate faces with the oxide between them, and not of a bonded gate stack.", "check_against_measurements": "This method missed its check: for six elements, differences between mean shifts were 0.32 V off, where 0.25 was allowed and predicting no change gives 0.44. That supports a large change's direction, and not its size. The other quantities are unchecked. No measured shift was compared for Li. No measured shift was compared for P.", "limits": "There is no silicon channel, gate metal or fixed charge, and the layer was put at the interface by hand. The potentials have no explicit long-range electrostatics. PET-MAD's energies favour large dipoles more than r²SCAN's do, so it probably exaggerates differences between layers. The slab's free faces can set its gap. The melt's height is fixed by an assumed volume for each oxide, which the added thickness mostly repeats.", "note": "This is one small glass. Its step scatters from glass to glass by 0.6 to 1.2 V, depending on the layer, so only the mean of many is a prediction. A state's shares are as the DFT code divides it among the atoms, and another division would give other shares.", "zero_of_the_shifts": "The blank only adds HfO₂ to HfO₂, which should shift nothing, yet its vacuum step lies 0.26 ± 0.05 V from that of the stack with no layer, for an unknown cause. So the zero of these shifts is unsure by about that much, and those from the blank were mostly more negative than the measured ones.", "threshold_shift_of_all_cells_V": {"mean": -0.717, "standard_error": 0.1, "cells": 127, "mean_from_the_stack_with_no_layer": -0.445}, "r2SCAN": {"vacuum_step_hafnia_less_silica_eV": -0.053, "slab_gap_eV": 4.17, "highest_filled_state_shares": {"O": 0.95, "Si": 0.0, "Hf": 0.05, "Li": 0.0, "P": 0.0}, "lowest_empty_state_shares": {"O": 0.47, "Si": 0.05, "Hf": 0.47, "Li": 0.01, "P": 0.01}, "threshold_shift_V": -1.497, "largest_force_left_eV_per_angstrom": 0.311, "dopants": {"Li": {"effective_coordination_number": 2.8, "oxygen_bond_angstrom": 1.893, "share_of_its_oxygens_on_Si": 0.07, "share_of_its_oxygens_on_Hf": 0.93}, "P": {"effective_coordination_number": 3.95, "oxygen_bond_angstrom": 1.537, "share_of_its_oxygens_on_Si": 0.0, "share_of_its_oxygens_on_Hf": 0.94}}, "Si_O_Si_bridges": 47, "oxygens_on_one_Si": 2, "O_O_bonds": 0}, "structure_from_the_learned_potentials": {"cell_angstrom": [10.5, 10.5, 29.0], "elements": "O O Si O O O O O O O Si O O O Si Si O O Si Si O O Si Si O O Si O Si Si O Si Si Si Si Si O Si Si O Si O Si O O O O O Si O O O O O O Si O O O O O O O Si O O Si O O O O O Hf O O Hf O O O O O Hf Hf Hf O Hf O O O O Hf O O O Hf O O Hf Hf O O O O O O O Hf O O O Hf Hf Hf O O O O O O O O Hf O O O Hf Hf Hf O Hf O Hf O O Hf O O O O Hf Hf Hf O O Li Li O O O O O O P Li O O O O O P Li O P P", "tags": "01011101001011010000100101111100011100000000010100001111011111011111100021121221221111222221221111221121121221112112212122112112122221121122122111111111111111111111", "positions_angstrom": [[8.918, 8.432, 8.358], [3.103, 0.261, 12.205], [9.775, 1.052, 7.125], [7.552, 9.699, 10.104], [9.81, 8.605, 11.032], [5.455, 0.358, 11.033], [4.837, 8.443, 7.956], [8.879, 5.715, 12.524], [6.283, 1.078, 8.572], [0.777, 1.049, 6.537], [7.598, 5.89, 11.547], [5.702, 6.305, 5.528], [0.659, 0.566, 11.066], [4.962, 6.731, 9.946], [7.134, 6.383, 6.4], [1.497, 0.467, 12.442], [3.78, 4.45, 5.273], [2.109, 9.531, 5.412], [1.842, 8.138, 6.254], [5.511, 2.351, 7.926], [0.168, 7.265, 13.234], [2.535, 3.349, 7.227], [4.111, 5.93, 5.924], [8.406, 3.275, 10.324], [6.579, 3.515, 7.704], [0.896, 9.632, 13.087], [0.283, 1.648, 9.958], [3.481, 5.964, 11.809], [10.145, 8.696, 12.643], [8.581, 8.439, 9.951], [4.159, 5.885, 7.548], [8.142, 3.76, 7.426], [2.794, 3.078, 8.796], [1.709, 3.33, 13.41], [2.363, 4.985, 11.103], [10.491, 5.755, 12.681], [8.94, 2.442, 6.825], [2.239, 0.499, 6.11], [9.228, 8.556, 6.768], [8.087, 7.658, 5.998], [5.133, 6.892, 8.391], [8.111, 5.044, 6.401], [3.501, 2.99, 5.962], [4.367, 2.756, 8.995], [4.866, 2.257, 6.452], [9.955, 2.857, 10.699], [2.849, 6.98, 5.605], [6.155, 6.325, 12.221], [3.508, 9.333, 8.286], [3.264, 0.193, 7.392], [6.653, 6.576, 7.942], [2.259, 8.384, 7.823], [7.9, 7.022, 10.418], [0.887, 5.638, 11.309], [2.473, 3.597, 11.97], [4.152, 9.927, 11.28], [0.204, 7.961, 6.31], [2.589, 4.52, 9.586], [7.625, 1.866, 10.527], [4.536, 8.461, 11.92], [10.056, 8.536, 16.017], [1.193, 1.793, 13.334], [8.663, 4.085, 8.937], [6.742, 0.594, 10.06], [3.432, 9.667, 9.85], [7.451, 4.336, 11.091], [4.787, 6.897, 11.526], [1.723, 2.062, 9.37], [0.555, 4.485, 13.565], [9.102, 10.183, 6.516], [2.8, 1.732, 5.18], [9.939, 0.973, 8.744], [10.375, 7.951, 23.394], [8.105, 8.015, 18.4], [8.604, 5.022, 20.186], [6.875, 2.704, 23.396], [8.284, 2.672, 19.396], [1.628, 3.997, 23.768], [3.375, 1.228, 22.006], [10.306, 1.862, 18.316], [10.374, 9.203, 21.81], [3.375, 2.702, 23.394], [7.044, 9.374, 19.534], [3.499, 9.116, 19.756], [1.776, 10.308, 20.165], [7.957, 9.944, 14.974], [8.625, 1.558, 23.82], [3.375, 6.479, 22.008], [6.876, 6.478, 22.008], [8.624, 9.247, 23.768], [8.626, 5.366, 22.295], [9.219, 0.203, 16.465], [10.376, 6.481, 22.004], [1.624, 1.556, 23.818], [1.595, 0.905, 18.502], [5.0, 5.175, 20.186], [3.447, 10.349, 18.153], [10.246, 3.492, 19.792], [3.375, 7.952, 23.395], [5.125, 1.556, 23.82], [7.384, 1.499, 15.445], [1.615, 2.484, 19.899], [10.375, 1.23, 22.008], [4.923, 1.715, 16.161], [7.511, 5.494, 15.921], [5.126, 6.806, 23.82], [3.355, 3.602, 16.37], [6.874, 9.202, 21.812], [10.374, 3.953, 21.814], [1.338, 3.994, 16.214], [8.557, 7.169, 16.716], [8.439, 1.904, 17.503], [6.876, 7.951, 23.395], [1.639, 5.008, 20.232], [5.158, 2.751, 19.467], [5.121, 3.997, 23.769], [8.622, 3.998, 23.77], [3.11, 2.316, 17.88], [6.875, 1.229, 22.008], [5.194, 0.028, 20.091], [8.628, 6.806, 23.82], [5.125, 0.116, 22.295], [4.574, 7.344, 16.605], [5.314, 8.099, 19.428], [3.375, 3.952, 21.81], [4.989, 1.152, 18.317], [6.827, 4.141, 19.71], [1.624, 0.116, 22.293], [6.869, 0.42, 18.024], [5.125, 5.366, 22.296], [5.124, 9.246, 23.768], [8.624, 0.117, 22.295], [6.875, 3.951, 21.812], [2.737, 7.497, 18.991], [4.463, 6.63, 18.3], [1.623, 9.247, 23.766], [3.302, 4.888, 17.969], [0.054, 4.711, 18.215], [3.375, 9.201, 21.811], [10.375, 2.702, 23.396], [3.22, 3.786, 19.734], [1.624, 5.367, 22.296], [1.624, 6.806, 23.82], [7.327, 8.26, 15.643], [10.211, 9.392, 19.99], [1.466, 6.133, 18.807], [9.405, 3.401, 16.376], [5.895, 10.311, 14.717], [6.356, 5.547, 18.067], [6.926, 3.389, 17.374], [0.227, 9.592, 18.233], [8.582, 10.316, 20.221], [0.028, 9.814, 16.744], [4.306, 3.08, 12.966], [10.105, 5.855, 16.161], [5.601, 2.158, 13.753], [5.183, 4.505, 15.994], [2.987, 3.392, 14.391], [1.218, 0.141, 16.325], [5.878, 1.37, 14.974], [5.362, 8.468, 15.519], [8.828, 9.347, 13.343], [6.494, 4.734, 16.729], [10.459, 4.462, 16.679]]}, "structure_after_r2SCAN": {"cell_angstrom": [10.5, 10.5, 29.0], "elements": "O O Si O O O O O O O Si O O O Si Si O O Si Si O O Si Si O O Si O Si Si O Si Si Si Si Si O Si Si O Si O Si O O O O O Si O O O O O O Si O O O O O O O Si O O Si O O O O O Hf O O Hf O O O O O Hf Hf Hf O Hf O O O O Hf O O O Hf O O Hf Hf O O O O O O O Hf O O O Hf Hf Hf O O O O O O O O Hf O O O Hf Hf Hf O Hf O Hf O O Hf O O O O Hf Hf Hf O O Li Li O O O O O O P Li O O O O O P Li O P P", "tags": "01011101001011010000100101111100011100000000010100001111011111011111100021121221221111222221221111221121121221112112212122112112122221121122122111111111111111111111", "positions_angstrom": [[8.918, 8.432, 8.358], [3.034, 0.142, 12.227], [9.775, 1.052, 7.125], [7.585, 9.746, 10.104], [9.79, 8.606, 11.075], [5.444, 0.345, 11.034], [4.837, 8.443, 7.956], [8.882, 5.845, 12.578], [6.283, 1.078, 8.572], [0.777, 1.049, 6.537], [7.614, 5.94, 11.571], [5.702, 6.305, 5.528], [0.672, 0.552, 11.056], [4.986, 6.696, 9.939], [7.134, 6.383, 6.4], [1.45, 0.454, 12.469], [3.78, 4.45, 5.273], [2.109, 9.531, 5.412], [1.842, 8.138, 6.254], [5.511, 2.351, 7.926], [0.309, 7.246, 13.23], [2.535, 3.349, 7.227], [4.111, 5.93, 5.924], [8.424, 3.287, 10.337], [6.579, 3.515, 7.704], [0.727, 9.703, 13.156], [0.295, 1.633, 9.958], [3.454, 6.005, 11.797], [10.115, 8.627, 12.701], [8.586, 8.464, 9.966], [4.159, 5.885, 7.548], [8.142, 3.76, 7.426], [2.794, 3.078, 8.796], [1.682, 3.325, 13.507], [2.355, 4.954, 11.166], [10.509, 5.745, 12.713], [8.94, 2.442, 6.825], [2.239, 0.499, 6.11], [9.228, 8.556, 6.768], [8.087, 7.658, 5.998], [5.133, 6.892, 8.391], [8.111, 5.044, 6.401], [3.501, 2.99, 5.962], [4.367, 2.756, 8.995], [4.866, 2.257, 6.452], [9.962, 2.839, 10.689], [2.849, 6.98, 5.605], [6.148, 6.32, 12.231], [3.508, 9.333, 8.286], [3.264, 0.193, 7.392], [6.653, 6.576, 7.942], [2.259, 8.384, 7.823], [7.876, 7.058, 10.42], [0.856, 5.583, 11.317], [2.468, 3.647, 12.115], [4.134, 9.92, 11.287], [0.204, 7.961, 6.31], [2.588, 4.478, 9.645], [7.587, 1.91, 10.535], [4.559, 8.454, 11.879], [9.773, 7.604, 16.32], [1.18, 1.785, 13.346], [8.663, 4.085, 8.937], [6.73, 0.616, 10.075], [3.433, 9.679, 9.839], [7.536, 4.379, 11.129], [4.781, 6.889, 11.514], [1.722, 2.05, 9.341], [0.491, 4.467, 13.614], [9.102, 10.183, 6.516], [2.8, 1.732, 5.18], [9.939, 0.973, 8.744], [9.921, 6.985, 23.713], [7.558, 7.168, 18.506], [8.165, 4.085, 20.492], [6.42, 1.737, 23.716], [7.852, 1.747, 19.705], [1.174, 3.03, 24.087], [2.921, 0.262, 22.326], [9.872, 0.975, 18.608], [9.919, 8.236, 22.13], [2.921, 1.736, 23.713], [6.584, 8.478, 19.812], [3.06, 8.237, 20.075], [1.321, 9.383, 20.466], [7.638, 9.213, 15.06], [8.171, 0.591, 24.14], [2.921, 5.513, 22.328], [6.422, 5.512, 22.327], [8.169, 8.28, 24.088], [8.171, 4.4, 22.615], [8.791, -0.746, 16.707], [9.922, 5.514, 22.324], [1.17, 0.589, 24.138], [1.159, 0.011, 18.802], [4.531, 4.246, 20.498], [3.004, 9.472, 18.461], [9.815, 2.59, 20.085], [2.921, 6.986, 23.715], [4.67, 0.59, 24.139], [7.008, 0.651, 15.747], [1.192, 1.575, 20.199], [9.92, 0.263, 22.327], [4.517, 0.716, 16.433], [7.035, 4.625, 16.247], [4.671, 5.84, 24.14], [2.814, 2.863, 16.688], [6.42, 8.235, 22.131], [9.92, 2.987, 22.133], [0.828, 3.081, 16.39], [8.118, 6.353, 16.852], [8.007, 0.96, 17.813], [6.422, 6.985, 23.714], [1.186, 4.1, 20.524], [4.698, 1.843, 19.743], [4.666, 3.03, 24.088], [8.167, 3.032, 24.09], [2.654, 1.466, 18.118], [6.421, 0.263, 22.328], [4.753, -0.877, 20.373], [8.173, 5.839, 24.14], [4.671, -0.851, 22.615], [4.476, 6.507, 16.981], [4.887, 7.175, 19.857], [2.92, 2.986, 22.13], [4.539, 0.267, 18.575], [6.394, 3.187, 20.046], [1.169, -0.85, 22.612], [6.434, -0.467, 18.325], [4.67, 4.4, 22.615], [4.67, 8.28, 24.088], [8.169, -0.849, 22.614], [6.42, 2.985, 22.132], [2.353, 6.63, 19.236], [4.119, 5.775, 18.649], [1.169, 8.28, 24.086], [2.848, 4.071, 18.253], [-0.335, 3.776, 18.476], [2.921, 8.234, 22.13], [9.921, 1.736, 23.716], [2.776, 2.902, 20.051], [1.17, 4.4, 22.615], [1.169, 5.84, 24.14], [7.09, 7.444, 15.58], [9.816, 8.509, 20.307], [1.066, 5.26, 19.093], [8.921, 2.5, 16.669], [5.577, 9.548, 14.791], [5.91, 4.562, 18.423], [6.498, 2.442, 17.662], [-0.228, 8.736, 18.529], [8.139, 9.344, 20.521], [-0.372, 8.915, 17.028], [4.628, 3.217, 14.25], [9.63, 4.952, 16.432], [5.23, 1.52, 14.145], [4.78, 3.57, 16.294], [2.768, 3.386, 14.686], [0.793, -0.716, 16.631], [5.506, 0.56, 15.248], [5.108, 7.604, 15.741], [8.725, 8.99, 13.476], [6.074, 3.807, 17.071], [9.975, 3.557, 16.948]]}, "run_times": ["melt and quench of 2 cells with the learned potential PET-MAD, 64 runs (164 atoms): 2,331 to 5,961 s each on 4 vCPUs (AMD EPYC, Intel Xeon).", "r²SCAN relaxation, 128 runs (164 atoms): 110 to 1,378 s each on 16 vCPUs (AMD EPYC, Intel Xeon).", "HSE06 single point, 4 runs (164 atoms): 411 to 694 s each on 16 vCPUs (AMD EPYC, Intel Xeon)."]}